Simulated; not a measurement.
{"formula": "Nd3Ni13B2", "space_group": "P6/mmm", "property": "optical response and colour of a metal", "method": {"name": "r²SCAN", "program": "our DFT code", "known_error": "In our tests on 21 metals, its reflectance near 633 nm missed the measured one by 4 percentage points in the median, but by 19 to 28 in copper, TiN and AuAl₂, and in an earlier test by 38 in VN."}, "notes": ["The spectrum is that of independent particles, without local fields or spin–orbit coupling. The free electrons' damping isn't calculated, but taken as 0.1 eV. The transitions between bands are smeared by 0.1 eV, and their lifetimes, which would smooth peaks and dips, are left out.", "A reflectance is a flat surface's at normal incidence, and the colour is that of its mirror reflection in daylight. They and ε are means over polarisations. The film is free-standing and has that mean ε, and the sunlight is AM1.5G. The sphere is far smaller than the wavelength, and a value for a range is a mean over photon energy.", "These are the figures of the magnetic order that is given, and can change much with that order. The plasma energy and colour can be far off if the moments are false. The 4f electrons of Nd are held in the core, so every transition from or to them is missing.", "The lowest plasmon is taken as the first energy at which ε₁ rises through zero with an ε₂ under 2, or under 5 if that zero is sharp. The strongest peak of energy loss can lie far higher. Over 8 eV ε₁ often grazes zero, so the plasmon can be many eV wide, and another zero could have counted. Its energy hasn't been tested against measurement.", "The remaining notes are on the crystal's structure and ground state.", "Nd is calculated as trivalent, with its 4f electrons held in the core, so their moment and levels are left out. Its PAW file is pslibrary's, regenerated with an added f projector that was set by agreement with VASP."], "caution": "The crystal's structure or ground state is in some doubt; see the notes after the results.", "structure": {"cell": {"a": 4.995, "c": 10.829}, "sites": [["Nd", "1a", 0, 0, 0], ["Nd", "2e", 0, 0, 0.3276], ["Ni", "3g", 0.5, 0, 0.5], ["Ni", "4h", "1/3", "2/3", 0.3196], ["Ni", "6i", 0.5, 0, 0.1329], ["B", "2c", "1/3", "2/3", 0]], "relaxed_in": "r²SCAN", "starting_structure": "a measured one from the Crystallography Open Database"}, "values": {"unscreened_plasma_energy_of_free_electrons_eV": 2.52, "polarisation_of_plasmon_and_onset": "none, as they are those of the mean ε", "lowest_plasmon_eV": 13.74, "interband_onset_eV": null, "reflectance_percent": {"450 nm": 56, "550 nm": 61, "633 nm": 63, "650 nm": 63}, "permittivity_at_633_nm": {"ε1": -6.7, "ε2": 26}, "interband_ε2": {"0.5 eV": 95, "0.75 eV": 68, "1 eV": 51, "1.25 eV": 36, "1.5 eV": 31, "2 eV": 25, "3 eV": 13, "5 eV": 6.6}, "plasmonic_quality_−ε1/ε2_at_633_nm": 0.26, "colour_CIELAB": {"L*": 83, "a*": 0, "b*": 5, "C*": 5}, "sunlight_absorbed_by_an_opaque_piece_percent": 36, "daylight_through_a_10_nm_film_percent": 21, "width_of_hyperbolic_range_eV": 0.0, "absorption_of_a_small_sphere_in_water_um2_per_um3": {"400 to 700 nm": 16, "700 to 1350 nm": 4.0}, "mean_interband_ε2_from_800_to_2500_nm": 53}, "ground_state": {"method": "r²SCAN", "program": "our DFT code", "energy_above_hull_meV_per_atom": 3, "magnetic_order_without_4f_moments": "antiferromagnetic", "kind_of_order_is_decided_in_this_method": false}, "notes_on_the_results": {"notes": ["The mean ε₁ first rises through zero at 10.21 eV, but with an ε₂ of 2.6 that is too damped to count as a plasmon. With such a loss a zero counts only if its width is under a fifth of its energy, and this one's width is more than that energy. The lowest zero that is sharp, or has little loss, is the plasmon at 13.74 eV.", "The mean ε₂ of the transitions between bands is already over 1 at 0.3 eV, the lowest energy that is looked at, so no onset is given. A clear window, in which it stays under 1 just above the plasmon, is looked for only where the plasmon lies under 5 eV.", "The absorption of a small sphere of it in water has no strong, clear peak between 0.5 and 5 eV, but rises to 75 μm² per μm³ by 5 eV. The sphere's plasmon needs ε₁ near −3.5 and a small ε₂.", "From 0.57 eV to 0.92 eV, ε₁ is negative for one polarisation and positive for another, and that is the widest of several such stretches. But to count as hyperbolic it has to be larger in size than ε₂ in both, and no such range is 0.05 eV wide. Within that stretch it comes nearest at 0.72 eV, where ε is 11 + 58i across c and −42 + 99i along c.", "The remaining notes are on the crystal's structure and ground state.", "The magnetic order is undecided, since the lowest states are too close to rank with confidence. DFT often gives a metal weak moments, outside its 4f shells, that the real one lacks, so this one's may not be real. In the real crystal, ordered 4f spins can induce such weak moments, and set their order."]}, "run_times": {"this_property": ["Our DFT code, r²SCAN single point with independent-particle optics (36 atoms, 300 k-points, 582 bands, k·p interpolation between the k-points, spin-polarised): 9.5 min on 16 vCPUs (AMD EPYC)."]}}